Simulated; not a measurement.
{"formula": "Cu4Au5Ge", "space_group": "P4/mmm", "property": "Bader charges", "method": {"name": "r²SCAN, with Bader's analysis of the density", "program": "our DFT code", "known_error": "In our tests on over 100 crystals, our DFT code's and VASP's mean charges of an element differed by 0.01 e in the median, and by about 0.3 e at most, in perchlorates, where our DFT code's match a calculation with all the electrons."}, "notes": ["A Bader charge is not an oxidation state: in a salt it's usually smaller, and in an alloy it also counts how the atoms share the space.", "Our own script averages the atoms' charges, and gives any maximum of the density on a bond between two like atoms of a non-metal or metalloid to those atoms.", "Electrons between the atoms, as in an electride, count as an atom's unless the density has a maximum there.", "The values leave out spin–orbit coupling."], "structure": {"cell": {"a": 2.904, "c": 18.119}, "sites": [["Cu", "2g", 0, 0, 0.0951], ["Cu", "2g", 0, 0, 0.2851], ["Au", "1c", 0.5, 0.5, 0], ["Au", "2h", 0.5, 0.5, 0.1901], ["Au", "2h", 0.5, 0.5, 0.3805], ["Ge", "1b", 0, 0, 0.5]], "relaxed_in": "r²SCAN", "starting_structure": "a calculated one from the Alexandria database"}, "values": {"mean_charges_e": {"Cu": 0.37, "Au": -0.35, "Ge": 0.26}, "mean_basin_volumes_Å3": {"Cu": 10.9, "Au": 18.5, "Ge": 16.8}}, "ground_state": {"method": "r²SCAN", "program": "our DFT code", "energy_above_hull_meV_per_atom": 63, "magnetic_order": "none"}, "run_times": {"this_property": ["Our DFT code, r²SCAN single point with Bader charges (10 atoms, 576 k-points): 41 s on 4 vCPUs (Intel Xeon)."]}}